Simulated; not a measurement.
{"formula": "ThNiCd", "space_group": "Cmcm", "property": "plasma frequency and Fermi velocity", "method": {"name": "r²SCAN", "program": "The DFT code and BoltzTraP2 26.3.1", "known_error": "In our tests on 28 metals, its plasma frequencies missed the measured ones by 13% in the median and were mostly too high, most of all in the magnets Fe and FeSn, at 1.7 and 2.6 times the measured."}, "notes": ["BoltzTraP2 interpolated the bands from 704 irreducible k-points. The sums over the Fermi surface are at 300 K, without spin–orbit coupling. The plasma frequency is Drude's, unscreened. All electrons are taken to have one mean free path λ, which isn't calculated. Correlations that make electrons heavier are left out."], "structure": {"cell": {"a": 3.65, "b": 17.054, "c": 4.196}, "sites": [["Th", "4c", 0, 0.0893, 0.25], ["Ni", "4c", 0, 0.4525, 0.25], ["Cd", "4c", 0, 0.2909, 0.25]], "relaxed_in": "r²SCAN", "starting_structure": "a calculated one from the Open Quantum Materials Database"}, "values": {"plasma_frequency_eV": 4.06, "rms_fermi_velocity_1e5_m_per_s": 5.2, "resistivity_times_mean_free_path_1e-16_ohm_m2": 16.4, "lowest_plasma_frequency_eV": 2.61, "highest_plasma_frequency_eV": 4.71, "resistivity_times_mean_free_path_along_best_axis_1e-16_ohm_m2": 12.4, "resistivity_times_mean_free_path_along_worst_axis_1e-16_ohm_m2": 35.6}, "ground_state": {"method": "r²SCAN", "program": "dft", "energy_above_hull_meV_per_atom": 0, "magnetic_order": "none"}, "notes_on_the_results": {"notes": ["The plasma frequency is 4.71 eV along c, 4.52 along a and 2.61 along b, with a root mean square of 4.06. On their own k-mesh, these sums have 0.51 states per eV and atom at the Fermi level.", "The resistivity times λ is 12.4 × 10⁻¹⁶ Ω m² along c, 13.6 along a and 35.6 along b, with a harmonic mean of 16.4."]}, "run_times": {"this_property": ["r²SCAN single point with band energies (6 atoms, 384 k-points, bands at 108 k-points): 32 s on 4 vCPUs (Intel Xeon).", "r²SCAN single point with band energies, 4 runs (6 atoms, 384 k-points): from 7 s (bands at 292 k-points) to 24 s (bands at 320 k-points) on 16 vCPUs (Intel Xeon), summing to 61 s.", "BoltzTraP2, band interpolation and Boltzmann transport, 3 runs (6 atoms, 6 bands): from 3 s (108 irreducible k-points) to 5 s (704 irreducible k-points) on 4 vCPUs (Intel Xeon), summing to 12 s.", "Together these used 19 vCPU-minutes."]}}